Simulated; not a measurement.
{"formula": "Sc6WBi2", "space_group": "P-62m", "property": "electric field gradients and quadrupole couplings", "method": {"name": "r²SCAN", "program": "dft", "known_error": "In our tests on 74 crystals, 83 quadrupole couplings of various elements lay typically 10% from the measured ones, and within 25% four times in five, though small ones can be far off."}, "notes": ["The gradients are for atoms at rest. Vzz is the tensor's principal value of largest size. A coupling is the size of eQVzz/h, for the isotope's tabulated quadrupole moment Q (Stone, IAEA, INDC(NDS)-0833, 2021, and for Bi arXiv:2503.19488). A site's number counts its element's sites in the structure's order. The gradients are calculated with harder PAW data than usual, which can change the gradients at elements other than Bi by about a tenth.", "Spin–orbit coupling is left out, which can move the gradients at and beside W and Bi. In our tests it moved some heavy elements' by next to nothing, and Bi's in Bi₂Se₃ by over half."], "caution": "Some of these results are doubtful; see the notes after them.", "values": {"sites": {"Sc1": {"Vzz_1e21_V_per_m2": -3.54, "asymmetry": 0.11, "isotope": "45Sc", "quadrupole_coupling_size_MHz": 18.9, "highest_NQR_line_MHz": 4.03}, "Sc2": {"Vzz_1e21_V_per_m2": 1.0, "asymmetry": 0.79, "isotope": "45Sc", "quadrupole_coupling_size_MHz": 5.31, "highest_NQR_line_MHz": 1.06}, "W": {"Vzz_1e21_V_per_m2": 27.8, "asymmetry": 0.0}, "Bi": {"Vzz_1e21_V_per_m2": 2.31, "asymmetry": 0.0, "Vzz_axis": "along c", "isotope": "209Bi", "quadrupole_coupling_size_MHz": 23.6, "highest_NQR_line_MHz": 3.93}}}, "structure": {"cell": {"a": 7.717, "c": 4.158}, "sites": [["Sc", "3f", 0.388, 0, 0], ["Sc", "3g", 0.7659, 0, 0.5], ["W", "1a", 0, 0, 0], ["Bi", "2d", "1/3", "2/3", 0.5]], "relaxed_in": "r²SCAN", "starting_structure": "a calculated one from the Alexandria database"}, "ground_state": {"method": "r²SCAN", "program": "dft", "energy_above_hull_meV_per_atom": 16, "magnetic_order": "none"}, "notes_on_the_results": {"notes": ["By Löwdin's projections, Bi's p orbital along the axis of Vzz holds 1.38 electrons, and the two across it 1.39 each on average. These counts move charge from anions to cations, so they compare only between sites with like neighbours, and to about 0.03 electron. In our tests an imbalance of under 0.2 electron followed the gradient poorly.", "At Sc1, Sc2 and W, a coarser mesh of k-points may change the gradient by up to a quarter, or by 0.04 × 10²¹ V/m² where it is small."]}, "run_times": {"this_property": ["r²SCAN single point with electric field gradients (9 atoms, 2,420 k-points, 800 eV cutoff): 60 s on 16 vCPUs (AMD EPYC).", "r²SCAN single point with electric field gradients (9 atoms, 1,215 k-points, 800 eV cutoff): 2.1 min on 4 vCPUs (AMD EPYC).", "r²SCAN single point (9 atoms, 588 k-points): 50 s on 4 vCPUs (AMD EPYC).", "Together these used 28 vCPU-minutes."]}}